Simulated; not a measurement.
{"material": "amorphous W₇₅Zr₂₅", "family": "amorphous metals", "design": {"base": "W", "second": "Zr", "second_percent": 25, "third": null, "third_percent": 0, "fourth": null, "fourth_percent": 0}, "nominal_atomic_percent": {"W": 75.0, "Zr": 25.0}, "method": "One cell of this glass, which learned potentials quenched from the melt and DFT then relaxed. One cell's values scatter about the glass's. So fast a quench leaves more disorder than a real glass has, and the composition may really crystallise or unmix. VASP then calculated the cells in r²SCAN at one k-point, without spin. A cell counts as relaxed if no force is over 0.15 eV/Å. For the moduli, our DFT code relaxed the atoms of this cell further, to a tolerance of 0.01 eV/Å, in r²SCAN at one k-point, at VASP's volume and with spin treated as in VASP. No atom moved by more than 0.02 Å. Our DFT code then relaxed the atoms again under each of six strains, at ±1%. A cell gives no moduli if an atom then moves by over 0.15 Å. One k-point is coarse for a metal, so a finer mesh could move the moduli either way. The moduli are Voigt's averages, an upper bound. Neighbours are counted within the mean of their solid-angle shells, and their means are over the atoms. The mean bond length averages each kind of bond's median. The formation energy is from the elements' crystals and molecules, whose runs had their own cutoff and k-meshes, with no correction.", "check_against_measurements": {"summary": "Against measurements on amorphous metals, this method's mean error, and its root-mean-square error in a change, were: density 3% high and 9% (31 cases); Young's modulus 9% low and 17% (58 cases, and 2 with no value). Over amorphous materials of all sorts, they were 1% high and 2% for 50 bond lengths, and 1% high and 13% for 53 coordination numbers. No formation energy or thermal conductivity was compared. Magnetisations were compared almost only for alloys rich in Fe, Co and Ni. The spins start parallel, so a dilute alloy can keep a moment here and really be no ferromagnet, as Co₄₅Y₅₅ did, with 0.12 T. Moduli for which DFT relaxed the atoms under strain, as here, weren't compared with measurements. In those that were, a learned potential proposed how the atoms shift, which relaxes them less fully, and so gives stiffer values. So this record's method is probably further below measured moduli, on average, than that comparison shows.", "properties": {"density": {"bar": "missed, with an error in a change of 9%, against a bar of 5.5% and 80% for predicting no change", "least_change_taken_as_resolved": "10%"}, "Young's modulus": {"bar": "unchecked", "least_change_taken_as_resolved": "22%"}}}, "atoms_in_the_cell": {"W": 75, "Zr": 25}, "density_g_per_cm3": 14.815, "youngs_modulus_gpa": 141.984, "mean_coordination": 12.68, "mean_bond_length_angstrom": 2.972, "formation_energy_ev_per_atom": 0.327, "bulk_modulus_gpa": 202.809, "shear_modulus_gpa": 51.32, "failures": [], "structure_from_the_learned_potential": {"cubic_cell_side_angstrom": 12.167, "positions_angstrom": {"W": [[4.777, 9.939, 4.691], [5.846, 6.73, 7.944], [10.872, 2.071, 3.613], [4.52, 4.708, 0.734], [9.992, 8.841, 2.708], [2.799, 6.718, 11.057], [10.998, 7.625, 6.732], [9.771, 10.121, 10.477], [2.767, 10.047, 10.196], [0.482, 0.747, 2.333], [2.565, 8.078, 8.431], [0.406, 1.625, 9.167], [2.101, 5.419, 1.35], [11.859, 3.613, 0.835], [11.614, 4.859, 4.991], [10.329, 11.48, 3.304], [9.786, 5.384, 11.85], [0.658, 6.272, 9.118], [10.981, 11.776, 8.241], [4.421, 7.158, 2.992], [0.571, 8.232, 1.541], [11.879, 7.875, 4.216], [0.539, 8.7, 11.052], [7.205, 4.868, 0.099], [11.336, 6.033, 2.204], [6.968, 3.636, 4.414], [9.295, 9.264, 5.247], [2.162, 4.17, 5.683], [1.568, 11.122, 0.6], [8.123, 1.312, 3.692], [2.588, 8.974, 3.187], [10.481, 5.153, 7.45], [11.241, 3.999, 10.169], [0.303, 11.269, 10.39], [1.803, 6.363, 3.841], [4.909, 3.375, 6.175], [7.234, 1.774, 6.306], [6.212, 9.992, 11.458], [1.144, 6.375, 6.521], [0.2, 6.076, 11.694], [6.789, 8.63, 6.072], [7.705, 4.469, 6.989], [10.416, 8.05, 0.117], [8.608, 6.816, 1.51], [0.201, 1.362, 11.907], [11.132, 10.694, 0.722], [4.78, 8.155, 9.899], [11.649, 10.438, 6.003], [3.944, 7.27, 5.613], [6.85, 11.236, 6.154], [4.686, 0.47, 6.579], [6.586, 5.511, 2.677], [0.446, 10.402, 3.394], [9.529, 3.237, 5.408], [6.123, 6.016, 5.376], [9.319, 9.605, 7.888], [7.329, 0.09, 11.277], [6.759, 9.442, 8.665], [0.899, 3.688, 3.152], [8.387, 7.08, 7.503], [3.241, 11.564, 2.564], [4.378, 9.664, 7.301], [5.39, 10.012, 2.112], [7.678, 10.849, 3.57], [10.175, 0.627, 10.555], [8.471, 4.997, 9.436], [2.542, 0.759, 10.595], [8.254, 9.799, 0.988], [6.441, 2.852, 1.856], [0.602, 3.896, 7.815], [10.464, 7.189, 9.632], [4.233, 11.748, 0.019], [0.019, 9.221, 8.517], [6.415, 0.234, 1.422], [2.539, 11.465, 5.104]], "Zr": [[9.531, 0.115, 5.915], [1.814, 8.984, 5.859], [8.522, 2.744, 11.202], [2.671, 1.83, 4.516], [7.997, 12.164, 8.649], [3.369, 5.322, 8.129], [9.077, 6.256, 4.666], [2.849, 2.145, 1.289], [5.336, 0.868, 3.941], [4.89, 11.801, 9.287], [4.072, 4.302, 3.528], [5.142, 2.225, 11.384], [0.105, 1.505, 6.071], [7.893, 7.614, 10.621], [9.474, 0.902, 1.17], [9.241, 4.016, 2.391], [5.367, 5.222, 10.269], [5.831, 7.364, 0.527], [2.998, 2.225, 7.976], [7.072, 8.185, 3.366], [9.75, 2.47, 8.172], [6.209, 2.691, 8.689], [1.903, 11.43, 7.857], [2.069, 3.804, 10.784], [3.345, 8.902, 0.505]]}}, "structure_relaxed_by_dft": {"cubic_cell_side_angstrom": 12.167, "positions_angstrom": {"W": [[4.805, 9.945, 4.675], [6.101, 6.513, 8.054], [10.889, 2.096, 3.59], [4.49, 4.705, 0.685], [9.955, 8.865, 2.698], [2.848, 6.648, 10.973], [11.014, 7.672, 6.7], [9.234, 10.228, 10.581], [2.823, 10.031, 10.272], [0.484, 0.726, 2.33], [2.537, 8.126, 8.429], [0.357, 1.632, 9.19], [2.07, 5.396, 1.362], [11.893, 3.632, 0.828], [11.627, 4.922, 4.944], [10.345, 11.523, 3.33], [9.82, 5.406, 11.839], [0.703, 6.216, 9.115], [10.965, 11.759, 8.301], [4.429, 7.194, 3.047], [0.495, 8.276, 1.556], [11.876, 7.886, 4.192], [0.601, 8.688, 11.062], [7.22, 4.792, 0.1], [11.29, 6.088, 2.168], [6.991, 3.662, 4.393], [9.304, 9.314, 5.227], [2.202, 4.222, 5.678], [1.589, 11.11, 0.626], [8.148, 1.354, 3.679], [2.556, 8.965, 3.216], [10.509, 5.157, 7.439], [11.265, 3.964, 10.204], [0.252, 11.21, 10.422], [1.82, 6.365, 3.83], [4.941, 3.326, 6.158], [7.232, 1.797, 6.284], [6.085, 9.891, 11.386], [1.162, 6.413, 6.518], [0.238, 6.102, 11.694], [6.758, 8.557, 6.073], [7.723, 4.544, 6.962], [10.406, 8.145, 0.066], [8.599, 6.825, 1.486], [0.178, 1.359, 11.94], [11.172, 10.72, 0.774], [4.766, 8.101, 9.799], [11.675, 10.496, 6.005], [3.934, 7.362, 5.653], [6.89, 11.163, 6.103], [4.701, 0.537, 6.563], [6.565, 5.52, 2.661], [0.407, 10.383, 3.414], [9.554, 3.289, 5.424], [6.049, 6.001, 5.346], [9.349, 9.651, 7.898], [7.259, 12.157, 11.181], [6.699, 9.423, 8.626], [0.931, 3.706, 3.178], [8.494, 7.104, 7.485], [3.224, 11.528, 2.627], [4.373, 9.77, 7.306], [5.364, 9.94, 2.077], [7.687, 10.895, 3.535], [10.206, 0.55, 10.582], [8.549, 4.961, 9.462], [2.488, 0.761, 10.631], [8.095, 9.697, 0.926], [6.417, 2.792, 1.852], [0.622, 3.915, 7.79], [10.528, 7.134, 9.653], [4.18, 11.656, 0.04], [0.069, 9.186, 8.518], [6.438, 0.168, 1.389], [2.59, 11.473, 5.143]], "Zr": [[9.542, 0.153, 5.935], [1.802, 9.035, 5.871], [8.519, 2.656, 11.184], [2.665, 1.808, 4.486], [7.888, 0.038, 8.555], [3.458, 5.358, 8.094], [9.11, 6.318, 4.618], [2.874, 2.094, 1.291], [5.354, 0.894, 3.909], [4.842, 11.855, 9.268], [4.056, 4.293, 3.475], [5.141, 2.165, 11.366], [0.118, 1.604, 6.103], [7.888, 7.598, 10.571], [9.416, 0.842, 1.147], [9.249, 4.009, 2.389], [5.308, 5.162, 10.316], [5.852, 7.343, 0.53], [3.021, 2.292, 8.068], [7.08, 8.22, 3.376], [9.694, 2.459, 8.175], [6.248, 2.791, 8.71], [1.898, 11.502, 7.92], [2.114, 3.782, 10.827], [3.303, 8.707, 0.533]]}}, "run_times": ["tight r²SCAN relaxation in our DFT code, 6 runs (100 atoms): 26 to 83 s each on 16 vCPUs (AMD EPYC, Intel Xeon).", "r²SCAN relaxations in our DFT code at a strain of each sign, 29 runs (100 atoms): 51 to 183 s each on 16 vCPUs (AMD EPYC, Intel Xeon)."]}